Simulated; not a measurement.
{"formula": "Mg(NO3)2", "space_group": "Pa-3", "property": "phonon spectrum", "method": {"name": "harmonic phonons by finite displacements in r²SCAN", "program": "The DFT code for the forces and phonopy 4.13 for the interpolation, with our own scripts for the force constants and sums", "known_error": "In our tests of r²SCAN on insulators without moments, the highest optical frequency at Γ, without any longitudinal shift, was typically 1.3% from the measured one (91 crystals) and the entropy at 298 K 1.2% (62), with nine in ten within about 6 and 4%, but one soft polar mode was 30% too low."}, "notes": ["The force constants are from frozen waves at 4 distinct wavevectors, on a superlattice that is at least 15 Å across.", "The LO–TO splitting is from Born charges and ε∞ found by perturbation theory with r²SCAN.", "The optical frequencies at Γ are without the shift of the longitudinal modes.", "The sums over the modes are given whether or not the crystal survives to each temperature, and leave out anharmonicity and thermal expansion.", "An instability between the calculated wavevectors could be missed, as could a weak one to a uniform strain.", "The Debye temperature is that of a Debye spectrum with the same mean frequency, and can lie far from the usual one, which rests on the sound waves.", "The dispersion's lines are in the reciprocal axes of the conventional cell, and run from Γ up to the wave that doubles the primitive cell. A point with * is interpolated, which is least sure for the lowest branches, and can make a real mode imaginary. At ζ = 0 the longitudinal modes have their shift for that direction. Only the lowest and the highest modes are listed, and … stands for the rest.", "The remaining notes are on the crystal's structure and ground state.", "The gap in r²SCAN is typically 20 to 30% too narrow, by our tests."], "structure": {"cell": {"a": 7.552}, "sites": [["Mg", "4a", 0, 0, 0], ["N", "8c", 0.3227, 0.3227, 0.3227], ["O", "24d", 0.0617, 0.705, 0.3243]], "relaxed_in": "r²SCAN", "starting_structure": "a calculated one from the Materials Project"}, "values": {"has_imaginary_modes": false, "highest_frequency_cm-1": 1515, "optical_frequencies_at_gamma_cm-1": [81, 81, 93, 93, 93, 106, 109, 120, 120, 120, 144, 144, 144, 147, 147, 155, 155, 155, 157, 162, 162, 162, 163, 163, 163, 184, 184, 184, 192, 192, 196, 196, 196, 208, 208, 208, 211, 211, 218, 218, 218, 232, 232, 232, 242, 296, 296, 303, 303, 303, 336, 336, 336, 376, 376, 376, 391, 757, 757, 758, 758, 758, 758, 758, 760, 760, 760, 761, 761, 761, 768, 768, 768, 802, 802, 802, 802, 804, 804, 804, 805, 1126, 1126, 1126, 1128, 1128, 1128, 1133, 1135, 1398, 1398, 1413, 1413, 1413, 1435, 1435, 1435, 1464, 1464, 1472, 1472, 1472, 1505, 1505, 1505], "highest_longitudinal_frequency_at_gamma_cm-1": 1511, "frequencies_at_zone_boundary_cm-1": {"M": [55, 55, 55, 55, 92, 92, 92, 92, 112, 112, 112, 112, 129, 129, 129, 129, 149, 149, 149, 149, 158, 158, 158, 158, 171, 171, 171, 171, 189, 189, 189, 189, 193, 193, 193, 193, 202, 202, 202, 202, 215, 215, 215, 215, 243, 243, 243, 243, 307, 307, 307, 307, 334, 334, 334, 334, 373, 373, 373, 373, 756, 756, 756, 756, 761, 761, 761, 761, 761, 761, 761, 761, 766, 766, 766, 766, 802, 802, 802, 802, 804, 804, 804, 804, 1127, 1127, 1127, 1127, 1131, 1131, 1131, 1131, 1420, 1420, 1420, 1420, 1437, 1437, 1437, 1437, 1461, 1461, 1461, 1461, 1511, 1511, 1511, 1511], "X": [57, 57, 66, 66, 88, 88, 95, 95, 111, 111, 116, 116, 125, 125, 138, 138, 140, 140, 143, 143, 154, 154, 158, 158, 166, 166, 178, 178, 179, 179, 191, 191, 192, 192, 196, 196, 202, 202, 206, 206, 222, 222, 226, 226, 235, 235, 239, 239, 300, 300, 317, 317, 324, 324, 345, 345, 373, 373, 383, 383, 756, 756, 758, 758, 758, 758, 759, 759, 762, 762, 762, 762, 765, 765, 767, 767, 802, 802, 803, 803, 804, 804, 805, 805, 1126, 1126, 1126, 1126, 1131, 1131, 1132, 1132, 1404, 1404, 1424, 1424, 1427, 1427, 1449, 1449, 1463, 1463, 1466, 1466, 1508, 1508, 1511, 1511], "R": [61, 61, 61, 61, 66, 66, 66, 66, 115, 115, 115, 115, 149, 149, 149, 149, 149, 149, 149, 149, 155, 155, 155, 155, 161, 161, 161, 161, 191, 191, 191, 191, 191, 191, 191, 191, 205, 205, 205, 205, 219, 219, 219, 219, 243, 243, 243, 243, 300, 300, 300, 300, 320, 320, 320, 320, 386, 386, 386, 386, 755, 755, 755, 755, 761, 761, 761, 761, 763, 763, 763, 763, 764, 764, 764, 764, 803, 803, 803, 803, 804, 804, 804, 804, 1128, 1128, 1128, 1128, 1130, 1130, 1130, 1130, 1425, 1425, 1425, 1425, 1432, 1432, 1432, 1432, 1468, 1468, 1468, 1468, 1508, 1508, 1508, 1508]}, "dispersion_cm-1": {"(ζ, 0, 0)": {"ζ = 0": [0, 0, 0, 81, 81, 93, 93, 94, 106, 109, 120, 120, 120, 144, 144, 144, 147, 147, 155, 155, 157, 157, 162, 162, 163, 163, 163, 164, "…", 1464, 1464, 1468, 1472, 1472, 1505, 1505, 1505, 1511], "ζ = 1/4*": [32, 34, 52, 74, 85, 88, 92, 96, 108, 116, 117, 121, 121, 128, 142, "…", 1469, 1506, 1508, 1509, 1510], "ζ = 1/2": [57, 57, 66, 66, 88, 88, 95, 95, 111, 111, 116, 116, 125, 125, 138, 138, 140, 140, 143, 143, 154, 154, 158, 158, 166, 166, 178, 178, 179, 179, "…", 1449, 1449, 1463, 1463, 1466, 1466, 1508, 1508, 1511, 1511]}, "(ζ, ζ, 0)": {"ζ = 0": [0, 0, 0, 81, 81, 93, 93, 94, 106, 109, 120, 120, 120, 144, 144, 144, 147, 147, 155, 155, 157, 157, 162, 162, 163, 163, 163, 164, "…", 1464, 1464, 1468, 1472, 1472, 1505, 1505, 1505, 1511], "ζ = 1/4*": [30, 46, 75, 76, 76, 80, 97, 99, 108, 113, 117, 119, 120, 125, 136, "…", 1469, 1504, 1508, 1511, 1514], "ζ = 1/2": [55, 55, 55, 55, 92, 92, 92, 92, 112, 112, 112, 112, 129, 129, 129, 129, 149, 149, 149, 149, 158, 158, 158, 158, 171, 171, 171, 171, 189, 189, 189, 189, 193, 193, 193, 193, 202, 202, 202, 202, 215, 215, 215, 215, 243, 243, 243, 243, 307, 307, 307, 307, 334, 334, 334, 334, 373, 373, 373, 373, "…", 1131, 1131, 1131, 1131, 1420, 1420, 1420, 1420, 1437, 1437, 1437, 1437, 1461, 1461, 1461, 1461, 1511, 1511, 1511, 1511]}, "(ζ, ζ, ζ)": {"ζ = 0": [0, 0, 0, 81, 81, 93, 93, 94, 106, 109, 120, 120, 120, 144, 144, 144, 147, 147, 155, 155, 157, 157, 162, 162, 163, 163, 163, 164, "…", 1464, 1464, 1468, 1472, 1472, 1505, 1505, 1505, 1511], "ζ = 1/4*": [41, 41, 73, 73, 74, 91, 91, 91, 105, 118, 119, 119, 123, 128, 128, 132, 147, 147, 147, 155, 155, 158, "…", 1467, 1468, 1468, 1505, 1509, 1509, 1515], "ζ = 1/2": [61, 61, 61, 61, 66, 66, 66, 66, 115, 115, 115, 115, 149, 149, 149, 149, 149, 149, 149, 149, 155, 155, 155, 155, 161, 161, 161, 161, 191, 191, 191, 191, 191, 191, 191, 191, 205, 205, 205, 205, 219, 219, 219, 219, 243, 243, 243, 243, 300, 300, 300, 300, 320, 320, 320, 320, 386, 386, 386, 386, "…", 1130, 1130, 1130, 1130, 1425, 1425, 1425, 1425, 1432, 1432, 1432, 1432, 1468, 1468, 1468, 1468, 1508, 1508, 1508, 1508]}}, "density_of_states": {"bin_width_cm-1": 100, "percent_of_modes": [7, 27, 11, 11, 0, 0, 0, 15, 7, 0, 0, 7, 0, 0, 11, 4]}, "mean_frequency_cm-1": 580, "mean_frequency_by_element_cm-1": {"Mg": 295, "N": 964, "O": 499}, "debye_temperature_of_the_mean_frequency_K": 1113, "widest_gap_cm-1": 361, "branch_groups": [{"branches": 48, "range_cm-1": [0, 243], "kinetic_energy_percent": {"O": 83, "N": 11}}, {"branches": 12, "range_cm-1": [296, 394], "kinetic_energy_percent": {"Mg": 74, "O": 23}}, {"branches": 16, "range_cm-1": [755, 769], "kinetic_energy_percent": {"O": 92}}, {"branches": 8, "range_cm-1": [802, 805], "kinetic_energy_percent": {"N": 78, "O": 22}}, {"branches": 8, "range_cm-1": [1126, 1135], "kinetic_energy_percent": {"O": 100}}, {"branches": 12, "range_cm-1": [1398, 1472], "kinetic_energy_percent": {"N": 71, "O": 29}}, {"branches": 4, "range_cm-1": [1504, 1515], "kinetic_energy_percent": {"N": 69, "O": 31}}], "zero_point_energy_meV_per_atom": 107.9, "vibrational_free_energy_meV_per_atom": {"50 K": 108, "100 K": 106, "200 K": 97, "298 K": 82, "600 K": 6, "1000 K": -142}, "vibrational_entropy_J_per_K_mol_atoms": {"50 K": 1.4, "100 K": 5.1, "200 K": 12.1, "298 K": 17.6, "600 K": 29.9, "1000 K": 41.0}, "isochoric_heat_capacity_J_per_K_mol_atoms": {"50 K": 3.1, "100 K": 7.8, "200 K": 12.3, "298 K": 15.1, "600 K": 20.2, "1000 K": 22.8}, "isochoric_specific_heat_at_298_K_J_per_g_K": 0.914, "mean_on_site_force_constant_N_per_m": {"Mg": 144, "N": 989, "O": 411}, "rms_displacement_along_one_axis_at_298_K_Å": {"Mg": 0.111, "N": 0.11, "O": 0.137}, "rms_displacement_along_one_axis_at_0_K_Å": {"Mg": 0.057, "N": 0.055, "O": 0.07}}, "measured": ["Measured: heat capacity 33.92 cal/(mol K) (298 K).", "Measured: heat capacity 33.9 cal/(mol K) (298 K).", "Measured: standard entropy 164 J/(mol K), or 18.2 J/(K·mol of atoms) (298 K).", "Measured: standard entropy 164 J/(mol K) (298 K)."], "ground_state": {"method": "r²SCAN", "program": "dft", "energy_above_hull_meV_per_atom": 0, "magnetic_order": "none"}, "notes_on_the_results": {"notes": ["The zone's boundary is listed only where a wave doubles the cell. The softest mode there has 70% of its kinetic energy on O, 15% on Mg and 14% on N. O moves furthest.", "The remaining notes are on the crystal's structure and ground state.", "An estimate puts this formula's other structure higher. It rests on a stored DFT result in the DFT code's r²SCAN+rVV10, shifted by a fit to the scale of the DFT code's r²SCAN. Only the shift depends on a structure that a learned potential relaxed."]}, "run_times": {"this_property": ["r²SCAN single point (36 atoms, 32 k-points): 13 s on 4 vCPUs (AMD EPYC).", "r²SCAN single point, 43 runs: from 6 s (36 atoms, 32 k-points) to 27 s (72 atoms, 16 k-points) on 16 vCPUs (AMD EPYC), summing to 13 min.", "r²SCAN DFPT permittivity and Born charges with their ground state (36 atoms, 3×3×3 k-mesh, further k-points of its own for the field's response): 18 s on 16 vCPUs (AMD EPYC).", "phonopy, phonon spectrum and thermal properties from given force constants (36 atoms): 8 s on 4 vCPUs (Intel Xeon).", "phonopy, phonon density of states from given force constants (36 atoms): 2 s on 4 vCPUs (Intel Xeon).", "phonopy, phonon dispersion from given force constants (36 atoms): 2 s on 4 vCPUs (Intel Xeon).", "Together these used 3.4 vCPU-hours."]}}